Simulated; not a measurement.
{"formula": "YRh2In", "space_group": "P4/mmm", "property": "plasma frequency and Fermi velocity", "method": {"name": "r²SCAN", "program": "The DFT code and BoltzTraP2 26.3.1", "known_error": "In our tests on 28 metals, its plasma frequencies missed the measured ones by 13% in the median and were mostly too high, most of all in the magnets Fe and FeSn, at 1.7 and 2.6 times the measured."}, "notes": ["BoltzTraP2 interpolated the bands from 4410 irreducible k-points. The sums over the Fermi surface are at 300 K, without spin–orbit coupling. The plasma frequency is Drude's, unscreened. All electrons are taken to have one mean free path λ, which isn't calculated. Correlations that make electrons heavier are left out."], "structure": {"cell": {"a": 3.352, "c": 6.455}, "sites": [["Y", "1a", 0, 0, 0], ["Rh", "2h", 0.5, 0.5, 0.2669], ["In", "1b", 0, 0, 0.5]], "relaxed_in": "r²SCAN", "starting_structure": "a calculated one from the Alexandria database"}, "values": {"plasma_frequency_eV": 3.54, "rms_fermi_velocity_1e5_m_per_s": 4.01, "resistivity_times_mean_free_path_1e-16_ohm_m2": 17.6, "lowest_plasma_frequency_eV": 2.63, "highest_plasma_frequency_eV": 3.92, "resistivity_times_mean_free_path_along_best_axis_1e-16_ohm_m2": 14.4, "resistivity_times_mean_free_path_along_worst_axis_1e-16_ohm_m2": 31.0}, "ground_state": {"method": "r²SCAN", "program": "dft", "energy_above_hull_meV_per_atom": 96, "magnetic_order": "none"}, "notes_on_the_results": {"notes": ["The plasma frequency is 3.92 eV in the ab plane and 2.63 along c, with a root mean square of 3.54. On their own k-mesh, these sums have 0.54 states per eV and atom at the Fermi level.", "The resistivity times λ is 14.4 × 10⁻¹⁶ Ω m² in the ab plane and 31.0 along c, with a harmonic mean of 17.6.", "The remaining notes are on the crystal's structure and ground state.", "The crystal lies 96 meV per atom above another structure of this formula, one from the Materials Project in space group Fm-3m."]}, "run_times": {"this_property": ["r²SCAN single point with band energies, 7 runs (4 atoms, 576 k-points): from 8 s (bands at 105 k-points) to 18 s (bands at 320 k-points) on 4 vCPUs (Intel Xeon), summing to 96 s.", "r²SCAN single point with band energies, 3 runs (4 atoms, 576 k-points): from 11 s (bands at 1,680 k-points) to 20 s (bands at 2,205 k-points) on 16 vCPUs (Intel Xeon), summing to 43 s.", "BoltzTraP2, band interpolation and Boltzmann transport, 4 runs (4 atoms, 5 bands): from 7 s (605 irreducible k-points) to 23 s (1,680 irreducible k-points) on 4 vCPUs (AMD EPYC), summing to 50 s.", "BoltzTraP2, band interpolation and Boltzmann transport (4 atoms, 5 bands, 4,410 irreducible k-points): 99 s on 32 vCPUs (AMD EPYC).", "Together these used 74 vCPU-minutes."]}}